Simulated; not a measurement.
{"formula": "NaCeTi2O6", "space_group": "Pmn2_1", "property": "relaxed structure and formation energy", "method": {"name": "r²SCAN+U (U = 1 eV on Ce and 1.4 eV on Ti)", "program": "dft", "known_error": "On oxides and halides of Ce and uranium in our tests, it missed measured formation enthalpies by 0.04 eV per atom on average."}, "notes": ["A learned potential took the relaxation's first steps, and DFT finished it. No distortion of lower symmetry was looked for, except any that an order of spins or orbitals brings, so the crystal may be unstable against one.", "The hull is built from a list of measured and predicted phases of these elements, in the same method. Most of those were relaxed by a learned potential and then loosely by DFT, which in a few left the potential's cell as it was.", "The energies of the metals with a U, and of O₂, F₂ and Cl₂, each have a shift that is fitted to measured formation enthalpies.", "A label such as O1 counts that element's sites, in the structure's order.", "The formation energy is relative to bcc Na, Ce's fitted energy, Ti's fitted energy and O₂'s fitted energy.", "Our list of phases has no other structure of this formula, so none was compared.", "The electrons with a U may settle in several states, and this is the lowest that a search found in this cell. The moment on Ce is the spin alone, without the orbital moment, which opposes the spin and is usually larger.", "In our tests on UO₂, CeO₂ and CeF₃, the gap in r²SCAN+U was about 1 to 3 eV too narrow (against the measured gaps in Chen and Kaltsoyannis, J. Phys. Chem. C 126, 11426, 2022; Lukens et al., Chemical Science, 2023; and Itoh et al., Journal of Luminescence, 2009).", "r²SCAN+U can choose the wrong magnetic order, or give one to a crystal that really has none."], "caution": "Some of these results are doubtful; see the notes after them.", "structure": {"cell": {"a": 7.694, "b": 5.466, "c": 5.424}, "sites": [["Na", "2a", 0, 0.2249, 0], ["Ce", "2a", 0, 0.7168, 0.4895], ["Ti", "4b", 0.2487, 0.2459, 0.4937], ["O", "2a", 0, 0.261, 0.5623], ["O", "2a", 0, 0.7629, 0.9279], ["O", "4b", 0.2142, 0.9646, 0.283], ["O", "4b", 0.2161, 0.4691, 0.2176]], "relaxed_in": "r²SCAN+U (U = 1 eV on Ce and 1.4 eV on Ti)", "before_relaxation": {"source": "a guess, made by putting other elements into another crystal's structure, and relaxing or resizing it with learned potentials", "space_group": "Pmn2_1", "cell": {"a": 7.694, "b": 5.49, "c": 5.39}, "sites": [["Na", "2a", 0, 0.2237, 0], ["Ce", "2a", 0, 0.7087, 0.4906], ["Ti", "4b", 0.2485, 0.244, 0.4947], ["O", "2a", 0, 0.2627, 0.5638], ["O", "2a", 0, 0.7656, 0.9307], ["O", "4b", 0.2144, 0.9579, 0.2927], ["O", "4b", 0.2169, 0.4644, 0.2154]]}}, "values": {"formation_energy_eV_per_atom": -3.319, "energy_above_hull_meV_per_atom": 0, "band_gap_eV": 0.7, "gap_is_direct": false, "least_direct_gap_eV": 0.73, "density_g_per_cm3": 5.17, "volume_Å3_per_atom": 11.41, "magnetic_order": "antiferromagnetic", "kind_of_order_is_decided_in_this_method": false, "net_moment_μB_per_formula_unit": 0.0, "dimensions_of_bonding": 3, "is_polar": true, "nearest_neighbours_Å": {"Ti–O": 1.93, "Na–O": 2.38, "Ce–O": 2.39}, "neighbours": {"Na": "9 O at 2.38 to 2.97 Å [1 more O at 3.06 Å]", "Ce": "10 O at 2.39 to 3.06 Å [2 more O at 3.23 Å]", "Ti": "6 O at 1.93 to 1.99 Å [TiO₆ octahedron]", "O1": "2 Ti at 1.95 Å (157° apart), 1 Na at 2.38 Å and 2 Ce at 2.52 and 3.00 Å", "O2": "2 Ti at 1.97 Å (159° apart), 1 Ce at 2.39 Å and 2 Na at 2.56 and 2.97 Å", "O3": "2 Ti at 1.93 and 1.97 Å (156° apart), 1 Ce at 2.41 Å and 2 Na at 2.66 and 2.70 Å", "O4": "2 Ti at 1.95 and 1.99 Å (160° apart), 1 Na at 2.44 Å and 2 Ce at 2.60 and 2.71 Å"}, "shortest_distances_of_other_pairs_Å": {"Ce–Ti": 3.21, "Na–Ti": 3.22, "Na–Ce": 3.78, "Ti–Ti": 3.82}, "lowest_mixture_of_other_formulas": [{"formula": "Ce2Ti2O7", "space_group": "Cmc2_1", "share_of_atoms": 0.55, "formation_energy_eV_per_atom": -3.634, "structure_is_by_analogy": true}, {"formula": "Na4Ti5O12", "space_group": "P-3", "share_of_atoms": 0.315, "formation_energy_eV_per_atom": -2.972, "structure_is_from": "the Materials Project"}, {"formula": "Na8Ti5O14", "space_group": "P-1", "share_of_atoms": 0.135, "formation_energy_eV_per_atom": -2.753, "structure_is_from": "the Materials Project"}], "energy_above_that_mixture_meV_per_atom": -13}, "notes_on_the_results": {"notes": ["The lowest orders that were compared lie within 1 meV per magnetic atom of each other, so in this method the crystal would order only below about 10 K, if at all, unless other pairs of spins couple more strongly.", "Through its 9 O, Na shares faces with 2 Ce and 2 Ti, edges with 4 Ce and 6 Ti, and corners with 6 Na. Through its 10 O, Ce shares faces with 2 Na and 4 Ti, edges with 4 Na and 4 Ti, and corners with 8 Ce. Through its 6 O, Ti shares faces with 1 Na and 2 Ce, edges with 3 Na and 2 Ce, and corners with 6 Ti (Ti–O–Ti 156 to 160°).", "The relaxed crystal is itself among the listed phases, one built by analogy with a form of NaYTi₂O₆.", "The magnetic order is undecided, since the lowest states are too close to rank with confidence.", "The gap depends on the order: in r²SCAN+U and on the same k-points, another state, with a net moment of 1.0 μB per formula unit, has a gap that is 0.11 eV narrower.", "Occupations of the f and d shells' natural orbitals, out of 1 for each spin, with U = 1 eV on Ce and 1.4 eV on Ti: Ce, majority 0.94, 0.03, 0.02 × 3, 0.01 × 2 and minority 0.03, 0.02 × 2, 0.01 × 4; Ti, 0.29 × 2, 0.18, 0.17, 0.16 in both spins.", "The band gap is indirect, from the zone-boundary point k = (0, 0.5, 0) to Γ. The least direct gap lies at Γ. Here k is in the reciprocal axes of the conventional cell."]}, "run_times": {"relaxation_and_ground_state": ["The learned potential PET-MAD, first guess at the structure, which DFT may not use (20 atoms): 10 s on 4 vCPUs (Intel Xeon).", "r²SCAN+U single point, 9 runs (20 atoms): from 35 s (24 k-points, spin-polarised, light settings) to 1.7 min (96 k-points, spin-polarised, light settings) on 4 vCPUs, summing to 11 min.", "r²SCAN+U single point, 10 runs (spin-polarised): from 23 s (20 atoms, 90 k-points, light settings) to 2.1 min (40 atoms, 48 k-points, light settings) on 16 vCPUs, summing to 13 min.", "r²SCAN+U search for the lowest filling of the orbitals, 2 runs (20 atoms, 18 k-points, spin-polarised, light settings): 45 to 70 s each on 4 vCPUs (Intel Xeon).", "r²SCAN+U relaxation (20 atoms, 90 k-points, spin-polarised, 8 steps): 2.9 min on 16 vCPUs (AMD EPYC).", "r²SCAN+U single point with band energies, 2 runs (20 atoms, 200 k-points, spin-polarised): 70 s (bands at 72 k-points) and 98 s (bands at 188 k-points) on 16 vCPUs (AMD EPYC).", "Together these used 5.8 vCPU-hours."]}}